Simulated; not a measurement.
{"material": "amorphous Al₀.₉Mg₀.₁O₁.₄₅ on monolayer MoSe₂", "family": "amorphous insulators on monolayer channels", "design": {"channel": "MoSe2", "host": "Al", "guest": "Mg", "share": 0.1, "nitrogen": 0}, "what": "one periodic stack of amorphous Al₀.₉Mg₀.₁O₁.₄₅ and monolayer MoSe₂, with two interfaces", "formula": "Al54Mg6Mo12H8O91Se24", "method": "A stack is periodic, with one perfect trigonal prismatic sheet of 12 formula units between the two faces of a film of the insulator. The film was melted and quenched alone by the learned potential PET-MAD, with every mass set to 25 u, and four hydrogens on each face, which extra anions balance (two H₂O in an oxide). Restraints kept it within 21 Å, the anions apart, and each hydrogen on an anion near its face. That potential, with D3's dispersion, laid the sheet on the film and set the stack's height. Then r²SCAN+rVV10 relaxed its atoms for up to about eight steps at Γ, and r²SCAN at one other k-point lined up the sheet and the film's middle by the potentials at their atoms. The insulator's edges are medians over 6 cells of the glass alone, which PET-MAD quenched and r²SCAN relaxed. They are from PBE0 with 1/ε∞ of exact exchange, in one snapshot of PET-MAD's zero-point and 300 K vibrations. The sheet is cut from the 2H crystal, as r²SCAN+rVV10 relaxes that. Its edges are the free sheet's in HSE06, each moved as spin–orbit coupling moves r²SCAN's. The code is our DFT code, but for the crystal, the spin–orbit shifts and the glass's ε∞, which are VASP's.", "check_against_measurements": {"summary": "This method failed its check, against 20 barriers for holes by photoemission on MoS₂ and WS₂ of one or more layers. A change of insulator was 1.31 eV off (root mean square), where 0.5 was allowed and predicting no change gives 1.28. The values were 1.0 eV off, and the worst, one each of TiO₂ and ZnO, 2.5 eV. Three changes of channel on silica were 0.95 eV off, against 0.57. Six conduction edges by internal photoemission were from 0.4 eV too low to 1.4 eV too high. These figures are from before hydrogen was tethered to the anions in the melt. The channel's gap, which the barrier for electrons subtracts, is unchecked, as are the density, the permittivity and the bonds.", "properties": {}}, "caveats": ["The barriers rest on the dipoles of the film's faces, which the potential and the assumed amount of hydrogen set, and the standard errors leave that out. The potential feels no long-range field, and nothing keeps a film unpolarised. So a stack's barriers are for the film's middle, between faces whose own can differ by 2 eV. An insulator that is grown on a sheet may meet it quite differently, and its screening of the sheet's gap isn't included.", "A stack has a gap if r²SCAN gives it over 0.3 eV at its one k-point. The others are averaged in, and the mean is unsound if they are the majority.", "By our own rule, a cell is partly crystallised if its cations' strongest Bragg peak is over half a perfect crystal's. Glassy ones have 0.15 to 0.4 of it, and some lie between.", "The hybrid's gaps of these glasses can miss those of real films by about 2 eV either way. Silica's is 9.9 eV against a measured 8.9 (Afanas'ev and Stesmans, 2000).", "The quick quench leaves defects in some films, such as molecules of water, or silicon with under four anions."], "this_stack": {"electron_barrier_ev": 0.841, "hole_barrier_ev": 4.444, "r2scan_gap_at_one_k_point_ev": 1.973}, "mean_of_all_stacks": {"electron_barrier_ev": 1.892, "hole_barrier_ev": 3.392, "percent_with_a_gap": 100.0}, "partly_crystallised": false, "strongest_bragg_peak_of_the_cations": 0.223, "closest_pair_across_without_hydrogen": {"atoms": "Se–O", "angstrom": 2.95}, "hydrogens_on_no_anion": 0, "oxygens_with_two_or_more_hydrogens": 0, "quench_ps": 13.8, "structure_from_learned_potential": {"lattice_angstrom": [[11.46, 0.0, 0.0], [-5.73, 9.924, 0.0], [0.0, 0.0, 25.539]], "sites_fractional": [["Mo", 0.1855, 0.6756, 0.0634], ["Se", 0.8506, 0.343, 0.9981], ["Se", 0.8523, 0.3442, 0.1273], ["Mo", 0.3524, 0.0101, 0.0645], ["Se", 0.0197, 0.6776, 0.9987], ["Se", 0.0191, 0.6749, 0.1283], ["Mo", 0.1857, 0.1767, 0.0641], ["Se", 0.8526, 0.842, 0.0008], ["Se", 0.851, 0.8434, 0.1286], ["Mo", 0.3515, 0.5091, 0.0631], ["Se", 0.0192, 0.1752, 0.9982], ["Se", 0.0182, 0.1773, 0.128], ["Mo", 0.5191, 0.8427, 0.0634], ["Se", 0.1849, 0.5096, 0.9978], ["Se", 0.1833, 0.5073, 0.1272], ["Mo", 0.5184, 0.3432, 0.0643], ["Se", 0.1861, 0.0099, 0.0001], ["Se", 0.1857, 0.0104, 0.1294], ["Mo", 0.6836, 0.6748, 0.0639], ["Se", 0.3521, 0.342, 0.9988], ["Se", 0.3514, 0.3442, 0.1288], ["Mo", 0.8524, 0.0108, 0.0637], ["Se", 0.5187, 0.6761, 0.9985], ["Se", 0.5168, 0.6753, 0.1279], ["Mo", 0.6856, 0.1767, 0.0637], ["Se", 0.3522, 0.844, 0.9988], ["Se", 0.3525, 0.8419, 0.1284], ["Mo", 0.8514, 0.5104, 0.063], ["Se", 0.5189, 0.1766, 1.0], ["Se", 0.5194, 0.1767, 0.1292], ["Mo", 0.0201, 0.8432, 0.0646], ["Se", 0.6836, 0.5087, 0.9986], ["Se", 0.6858, 0.5101, 0.1288], ["Mo", 0.018, 0.3422, 0.0626], ["Se", 0.6856, 0.0098, 0.9984], ["Se", 0.6859, 0.0104, 0.1277], ["Al", 0.3544, 0.6489, 0.3751], ["O", 0.0527, 0.9911, 0.4433], ["O", 0.8554, 0.4492, 0.4164], ["O", 0.4769, 0.4328, 0.3249], ["O", 0.1555, 0.8587, 0.4951], ["Al", 0.0701, 0.7401, 0.551], ["O", 0.273, 0.6038, 0.2408], ["O", 0.0857, 0.1387, 0.7583], ["Al", 0.9273, 0.2131, 0.451], ["O", 0.4673, 0.9542, 0.6579], ["O", 0.9749, 0.7146, 0.2572], ["O", 0.9635, 0.8319, 0.7911], ["Al", 0.6083, 0.0783, 0.6211], ["Al", 0.2898, 0.6523, 0.5941], ["O", 0.6443, 0.3577, 0.3717], ["O", 0.2446, 0.4311, 0.7342], ["Al", 0.2507, 0.467, 0.6658], ["O", 0.9307, 0.5752, 0.7979], ["O", 0.8425, 0.9139, 0.5853], ["O", 0.1633, 0.8852, 0.3316], ["Al", 0.4506, 0.8062, 0.6947], ["Al", 0.2774, 0.2118, 0.7809], ["O", 0.294, 0.4629, 0.3781], ["O", 0.5899, 0.2016, 0.582], ["Al", 0.9513, 0.9608, 0.7556], ["O", 0.8207, 0.2618, 0.3322], ["O", 0.8717, 0.2314, 0.7635], ["Al", 0.906, 0.3036, 0.6408], ["O", 0.9201, 0.8908, 0.6912], ["O", 0.3165, 0.1461, 0.5106], ["O", 0.6305, 0.6955, 0.594], ["Al", 0.8305, 0.4984, 0.8565], ["O", 0.3135, 0.0355, 0.4101], ["O", 0.1835, 0.6203, 0.3363], ["Al", 0.1256, 0.5072, 0.2802], ["Al", 0.9578, 0.8093, 0.8633], ["O", 0.3314, 0.6559, 0.6614], ["O", 0.1756, 0.1527, 0.3534], ["Mg", 0.3569, 0.4913, 0.2915], ["O", 0.3454, 0.9916, 0.5777], ["O", 0.6676, 0.5998, 0.4104], ["Al", 0.0617, 0.2951, 0.7467], ["O", 0.6237, 0.1155, 0.2554], ["O", 0.865, 0.2048, 0.2226], ["O", 0.6705, 0.9996, 0.5744], ["Al", 0.2646, 0.0671, 0.3458], ["O", 0.8424, 0.4179, 0.6255], ["O", 0.9528, 0.7153, 0.3972], ["Al", 0.8746, 0.6671, 0.7628], ["Al", 0.6336, 0.7316, 0.7599], ["Al", 0.7776, 0.5391, 0.3873], ["O", 0.5617, 0.0793, 0.3701], ["Al", 0.6003, 0.8112, 0.5516], ["O", 0.4708, 0.3553, 0.5592], ["O", 0.8411, 0.8738, 0.8787], ["O", 0.5773, 0.8754, 0.8537], ["Al", 0.9123, 0.2676, 0.8339], ["Al", 0.7594, 0.9513, 0.8447], ["O", 0.9684, 0.7666, 0.5962], ["Al", 0.006, 0.8087, 0.6639], ["O", 0.2653, 0.6145, 0.8312], ["O", 0.3939, 0.4421, 0.6436], ["Al", 0.9883, 0.0244, 0.3789], ["Al", 0.7349, 0.268, 0.3852], ["O", 0.8995, 0.6462, 0.6941], ["O", 0.4896, 0.6648, 0.4158], ["Al", 0.8093, 0.7349, 0.5631], ["Al", 0.2145, 0.0236, 0.4656], ["Mg", 0.5923, 0.4069, 0.7737], ["O", 0.7445, 0.1715, 0.6661], ["Al", 0.7776, 0.4781, 0.6765], ["O", 0.4183, 0.2972, 0.7373], ["O", 0.3953, 0.1488, 0.8931], ["O", 0.2971, 0.0639, 0.7933], ["O", 0.12, 0.909, 0.8829], ["Al", 0.3022, 0.4876, 0.8014], ["Mg", 0.3485, 0.8682, 0.5277], ["O", 0.9788, 0.6162, 0.5021], ["Al", 0.4749, 0.4932, 0.3956], ["Al", 0.9682, 0.78, 0.3279], ["Al", 0.8511, 0.0631, 0.5644], ["Al", 0.6626, 0.7494, 0.4265], ["O", 0.3207, 0.3502, 0.8217], ["O", 0.484, 0.9986, 0.4812], ["O", 0.3979, 0.8398, 0.7542], ["O", 0.8889, 0.7882, 0.5011], ["O", 0.1507, 0.3686, 0.2954], ["Al", 0.282, 0.9986, 0.8619], ["O", 0.0088, 0.1946, 0.3965], ["Al", 0.4388, 0.9803, 0.4161], ["O", 0.2027, 0.3038, 0.5225], ["O", 0.8672, 0.6469, 0.8868], ["Al", 0.9067, 0.4474, 0.4794], ["O", 0.698, 0.3765, 0.2651], ["Al", 0.7241, 0.2173, 0.7354], ["O", 0.1966, 0.7226, 0.5752], ["O", 0.7286, 0.3743, 0.7304], ["O", 0.9488, 0.9178, 0.3267], ["Al", 0.3235, 0.9855, 0.6449], ["Al", 0.7152, 0.3908, 0.5746], ["Al", 0.8799, 0.9285, 0.4745], ["O", 0.7684, 0.1931, 0.4417], ["O", 0.4211, 0.1558, 0.308], ["O", 0.7773, 0.901, 0.7803], ["O", 0.5708, 0.1139, 0.762], ["O", 0.4767, 0.658, 0.7913], ["O", 0.8346, 0.1141, 0.8631], ["O", 0.4243, 0.3792, 0.4457], ["O", 0.6851, 0.8148, 0.4947], ["O", 0.1753, 0.8876, 0.6762], ["Al", 0.8559, 0.5347, 0.2697], ["O", 0.7651, 0.3509, 0.5177], ["O", 0.9427, 0.2331, 0.5851], ["O", 0.4485, 0.6809, 0.3161], ["Mg", 0.0739, 0.5364, 0.8258], ["O", 0.8125, 0.9069, 0.4113], ["O", 0.8193, 0.6044, 0.3229], ["Al", 0.4115, 0.1697, 0.5705], ["Al", 0.5583, 0.3387, 0.3128], ["O", 0.3801, 0.8812, 0.2912], ["O", 0.0847, 0.3673, 0.811], ["O", 0.5583, 0.8577, 0.2269], ["O", 0.3718, 0.1645, 0.6411], ["O", 0.3707, 0.9117, 0.8423], ["Al", 0.4345, 0.3224, 0.6715], ["Al", 0.0971, 0.3518, 0.5462], ["Al", 0.9947, 0.7541, 0.4603], ["O", 0.902, 0.0847, 0.499], ["Al", 0.352, 0.3174, 0.5036], ["O", 0.698, 0.6169, 0.7605], ["O", 0.9588, 0.463, 0.261], ["O", 0.7231, 0.5515, 0.5686], ["O", 0.346, 0.8071, 0.3954], ["Mg", 0.6495, 0.1571, 0.5016], ["O", 0.4294, 0.7526, 0.5542], ["O", 0.9077, 0.4009, 0.8662], ["O", 0.6016, 0.7973, 0.6996], ["Al", 0.4093, 0.7713, 0.8179], ["O", 0.6556, 0.392, 0.8428], ["Al", 0.5549, 0.5074, 0.5994], ["Mg", 0.7514, 0.8435, 0.6536], ["O", 0.0104, 0.3703, 0.4897], ["O", 0.189, 0.4758, 0.5951], ["Al", 0.4122, 0.9968, 0.7798], ["Al", 0.1578, 0.3012, 0.3572], ["Al", 0.7971, 0.2733, 0.2668], ["O", 0.6117, 0.432, 0.6512], ["Al", 0.5019, 0.0538, 0.3049], ["Al", 0.4138, 0.7546, 0.263], ["O", 0.047, 0.3452, 0.6798], ["Al", 0.2468, 0.7936, 0.3384], ["H", 0.6345, 0.8451, 0.2314], ["H", 0.9584, 0.2349, 0.2294], ["H", 0.6292, 0.0409, 0.239], ["H", 0.0434, 0.7563, 0.2309], ["H", 0.5628, 0.941, 0.8724], ["H", 0.8336, 0.8724, 0.9168], ["H", 0.3616, 0.2071, 0.9035], ["H", 0.5917, 0.32, 0.8654]]}, "structure_after_r2scan": {"lattice_angstrom": [[11.46, 0.0, 0.0], [-5.73, 9.924, 0.0], [0.0, 0.0, 25.539]], "sites_fractional": [["Mo", 0.2353, 0.6651, 0.0608], ["Se", 0.9024, 0.3323, 0.9958], ["Se", 0.9037, 0.3351, 0.1256], ["Mo", 0.4035, 0.0003, 0.062], ["Se", 0.07, 0.6671, 0.9956], ["Se", 0.0699, 0.6649, 0.1265], ["Mo", 0.2352, 0.1655, 0.0623], ["Se", 0.9034, 0.8324, 0.998], ["Se", 0.9024, 0.8324, 0.1268], ["Mo", 0.4026, 0.4998, 0.0613], ["Se", 0.0695, 0.1649, 0.9963], ["Se", 0.0684, 0.1669, 0.1271], ["Mo", 0.5693, 0.8325, 0.0617], ["Se", 0.236, 0.4989, 0.9956], ["Se", 0.235, 0.4984, 0.1258], ["Mo", 0.5698, 0.3321, 0.0622], ["Se", 0.2368, 0.9995, 0.9977], ["Se", 0.2364, 0.9992, 0.1275], ["Mo", 0.7349, 0.665, 0.0617], ["Se", 0.4026, 0.3322, 0.9974], ["Se", 0.4026, 0.3334, 0.127], ["Mo", 0.9027, 0.0001, 0.062], ["Se", 0.5695, 0.6663, 0.9962], ["Se", 0.5687, 0.6659, 0.1269], ["Mo", 0.7366, 0.1666, 0.0616], ["Se", 0.4032, 0.8336, 0.9963], ["Se", 0.4009, 0.8312, 0.1259], ["Mo", 0.9033, 0.5004, 0.0605], ["Se", 0.5702, 0.1664, 0.9967], ["Se", 0.5706, 0.1662, 0.1273], ["Mo", 0.0705, 0.8325, 0.062], ["Se", 0.7341, 0.4979, 0.9964], ["Se", 0.7377, 0.4999, 0.1268], ["Mo", 0.0692, 0.3324, 0.0608], ["Se", 0.7357, 0.9992, 0.9966], ["Se", 0.7357, 0.9997, 0.1267], ["Al", 0.3415, 0.6489, 0.3745], ["O", 0.0419, 0.9945, 0.4433], ["O", 0.8435, 0.4516, 0.417], ["O", 0.4666, 0.434, 0.3263], ["O", 0.1441, 0.8618, 0.4954], ["Al", 0.0577, 0.7433, 0.5516], ["O", 0.2552, 0.6111, 0.2391], ["O", 0.0729, 0.1421, 0.7587], ["Al", 0.9146, 0.2141, 0.4508], ["O", 0.455, 0.9556, 0.658], ["O", 0.9639, 0.7124, 0.2573], ["O", 0.9523, 0.836, 0.7922], ["Al", 0.5959, 0.08, 0.6213], ["Al", 0.2766, 0.655, 0.5946], ["O", 0.6317, 0.3579, 0.3724], ["O", 0.2321, 0.4358, 0.7348], ["Al", 0.2375, 0.4696, 0.6663], ["O", 0.9172, 0.5755, 0.7971], ["O", 0.8325, 0.9167, 0.5856], ["O", 0.1522, 0.8863, 0.3313], ["Al", 0.4376, 0.8086, 0.6954], ["Al", 0.2653, 0.2151, 0.7818], ["O", 0.2813, 0.4625, 0.379], ["O", 0.5793, 0.2054, 0.5828], ["Al", 0.9388, 0.964, 0.7567], ["O", 0.8131, 0.265, 0.3341], ["O", 0.8596, 0.2364, 0.7637], ["Al", 0.8933, 0.306, 0.6412], ["O", 0.9074, 0.8942, 0.692], ["O", 0.3039, 0.1479, 0.5113], ["O", 0.618, 0.6983, 0.5943], ["Al", 0.8192, 0.5023, 0.8569], ["O", 0.302, 0.0372, 0.4101], ["O", 0.1708, 0.6202, 0.3368], ["Al", 0.1138, 0.5093, 0.2796], ["Al", 0.9494, 0.818, 0.8651], ["O", 0.3186, 0.6586, 0.6618], ["O", 0.1642, 0.1542, 0.353], ["Mg", 0.3471, 0.4902, 0.2921], ["O", 0.3366, 0.9956, 0.578], ["O", 0.6561, 0.6009, 0.411], ["Al", 0.0496, 0.2991, 0.7472], ["O", 0.6171, 0.1168, 0.2568], ["O", 0.8572, 0.1964, 0.2273], ["O", 0.6582, 0.9993, 0.5757], ["Al", 0.2528, 0.0681, 0.3454], ["O", 0.8298, 0.4209, 0.6265], ["O", 0.9419, 0.7176, 0.3973], ["Al", 0.8626, 0.6711, 0.7641], ["Al", 0.621, 0.7347, 0.7605], ["Al", 0.766, 0.5404, 0.3877], ["O", 0.5506, 0.0805, 0.37], ["Al", 0.5866, 0.8123, 0.5515], ["O", 0.459, 0.3577, 0.5601], ["O", 0.8302, 0.8796, 0.8803], ["O", 0.5642, 0.8786, 0.8543], ["Al", 0.9006, 0.272, 0.8344], ["Al", 0.7463, 0.9541, 0.8457], ["O", 0.9554, 0.7687, 0.5969], ["Al", 0.9932, 0.8116, 0.6646], ["O", 0.2529, 0.6175, 0.832], ["O", 0.379, 0.4435, 0.6439], ["Al", 0.9757, 0.0246, 0.3784], ["Al", 0.7224, 0.2688, 0.3855], ["O", 0.8859, 0.6499, 0.695], ["O", 0.4784, 0.6662, 0.4147], ["Al", 0.7976, 0.7381, 0.5632], ["Al", 0.2032, 0.0261, 0.4655], ["Mg", 0.5792, 0.4101, 0.7744], ["O", 0.7325, 0.1729, 0.6664], ["Al", 0.7644, 0.4815, 0.6775], ["O", 0.4054, 0.3003, 0.7379], ["O", 0.3982, 0.1563, 0.8919], ["O", 0.2864, 0.0682, 0.7942], ["O", 0.1111, 0.9248, 0.8836], ["Al", 0.2889, 0.4909, 0.8022], ["Mg", 0.3362, 0.8708, 0.5278], ["O", 0.969, 0.6191, 0.5026], ["Al", 0.4633, 0.4944, 0.3961], ["Al", 0.9568, 0.7802, 0.3275], ["Al", 0.8393, 0.065, 0.5646], ["Al", 0.651, 0.7507, 0.4267], ["O", 0.3076, 0.3536, 0.8221], ["O", 0.4723, 0.0014, 0.4813], ["O", 0.3843, 0.842, 0.7548], ["O", 0.8786, 0.7907, 0.5013], ["O", 0.1416, 0.3721, 0.2952], ["Al", 0.274, 0.0061, 0.8633], ["O", 0.9968, 0.1953, 0.3965], ["Al", 0.4276, 0.9818, 0.4159], ["O", 0.1908, 0.3059, 0.5237], ["O", 0.8639, 0.6539, 0.8861], ["Al", 0.896, 0.4503, 0.4797], ["O", 0.6853, 0.3761, 0.2661], ["Al", 0.7106, 0.219, 0.7356], ["O", 0.1846, 0.7269, 0.5761], ["O", 0.7134, 0.3749, 0.7305], ["O", 0.9371, 0.9181, 0.3262], ["Al", 0.3111, 0.9875, 0.645], ["Al", 0.7047, 0.3946, 0.5749], ["Al", 0.8695, 0.9305, 0.4744], ["O", 0.7556, 0.1944, 0.4423], ["O", 0.41, 0.1562, 0.3081], ["O", 0.7641, 0.9029, 0.7813], ["O", 0.557, 0.1143, 0.7617], ["O", 0.4639, 0.6619, 0.7914], ["O", 0.8238, 0.1177, 0.8625], ["O", 0.4144, 0.3825, 0.4471], ["O", 0.6724, 0.8152, 0.495], ["O", 0.1627, 0.8892, 0.6762], ["Al", 0.8429, 0.533, 0.2697], ["O", 0.7557, 0.3543, 0.5186], ["O", 0.9297, 0.2353, 0.5852], ["O", 0.432, 0.6787, 0.3148], ["Mg", 0.0616, 0.5407, 0.8272], ["O", 0.8008, 0.9077, 0.4114], ["O", 0.8079, 0.6043, 0.3231], ["Al", 0.4001, 0.1726, 0.571], ["Al", 0.5471, 0.3391, 0.3131], ["O", 0.3696, 0.8824, 0.2912], ["O", 0.0722, 0.3713, 0.8114], ["O", 0.5508, 0.8556, 0.2272], ["O", 0.3597, 0.1669, 0.6416], ["O", 0.3566, 0.9137, 0.8429], ["Al", 0.421, 0.3251, 0.672], ["Al", 0.0846, 0.3543, 0.5464], ["Al", 0.9838, 0.7554, 0.4604], ["O", 0.8893, 0.0858, 0.499], ["Al", 0.34, 0.3192, 0.5046], ["O", 0.686, 0.6208, 0.7613], ["O", 0.9449, 0.4599, 0.2611], ["O", 0.7111, 0.5545, 0.5693], ["O", 0.3345, 0.8084, 0.3952], ["Mg", 0.6363, 0.1616, 0.5014], ["O", 0.4159, 0.7535, 0.5542], ["O", 0.8954, 0.4044, 0.867], ["O", 0.5892, 0.8003, 0.7002], ["Al", 0.3964, 0.774, 0.8187], ["O", 0.6439, 0.3976, 0.8435], ["Al", 0.5427, 0.5108, 0.6], ["Mg", 0.7392, 0.848, 0.6538], ["O", 0.9987, 0.3717, 0.4895], ["O", 0.1747, 0.4786, 0.5954], ["Al", 0.3989, 0.9988, 0.7806], ["Al", 0.1453, 0.302, 0.3569], ["Al", 0.7917, 0.2726, 0.2683], ["O", 0.5986, 0.4377, 0.6526], ["Al", 0.4916, 0.0545, 0.3045], ["Al", 0.4015, 0.7557, 0.2614], ["O", 0.0348, 0.3471, 0.68], ["Al", 0.2353, 0.7942, 0.3379], ["H", 0.6275, 0.8471, 0.2365], ["H", 0.9508, 0.2252, 0.2324], ["H", 0.6232, 0.0438, 0.2392], ["H", 0.0313, 0.7537, 0.2305], ["H", 0.5488, 0.9414, 0.8746], ["H", 0.8304, 0.8897, 0.9181], ["H", 0.3699, 0.215, 0.9071], ["H", 0.5809, 0.3229, 0.8654]]}, "definitions": "The barrier for holes is the channel's valence edge less the insulator's, and that for electrons is the insulator's conduction edge less the channel's. By our own rule, the glass's valence edge passes over one filled level for every 20 anions, which in oxides usually puts it 0.2 to 0.7 eV under the highest, and with nitrogen can put it further. Its conduction edge passes over up to as many empty levels that are spread over fewer than ten atoms.", "run_times": ["r²SCAN and HSE06 on the channel in our DFT code, 2 runs (3 to 12 atoms): 10 to 58 s each on 16 vCPUs (AMD EPYC).", "melt, quench and vibrations of the glass with PET-MAD, 6 runs (125 atoms): 3,907 to 4,171 s each on 4 vCPUs (AMD EPYC).", "r²SCAN relaxation of the glass in our DFT code, 6 runs (125 atoms): 93 to 195 s each on 16 vCPUs (AMD EPYC).", "levels of the glass in our DFT code, once with HSE06 and twice with dielectric-dependent PBE0, 6 runs (125 atoms): 194 to 330 s each on 16 vCPUs (AMD EPYC).", "melt and quench of the film with PET-MAD, 16 runs (159 atoms): 2,422 to 4,992 s each on 4 vCPUs (AMD EPYC).", "relaxation of the sheet on the film with PET-MAD and D3, 16 runs (195 atoms): 284 to 959 s each on 4 vCPUs (AMD EPYC, Intel Xeon).", "r²SCAN+rVV10 relaxation of the stack in our DFT code, 16 runs (195 atoms): 62 to 202 s each on 16 vCPUs (AMD EPYC, Intel Xeon)."]}